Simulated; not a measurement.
{"formula": "C14H28CdN2O12S2", "space_group": "P-1", "property": "electric field gradients and quadrupole couplings", "method": {"name": "r²SCAN+rVV10", "program": "dft", "known_error": "In our tests on 74 crystals, 83 quadrupole couplings of various elements lay typically 10% from the measured ones, and within 25% four times in five, though small ones can be far off."}, "notes": ["The gradients are for atoms at rest. Vzz is the tensor's principal value of largest size. A coupling is the size of eQVzz/h, for the isotope's tabulated quadrupole moment Q (Stone, IAEA, INDC(NDS)-0833, 2021). A site's number counts its element's sites in the structure's order.", "Our tests had no ²H, and no ¹⁴N in a molecule. Where water or a CH₃, NH₃ or NH₄ group turns, a measured coupling is an average, and can be far smaller.", "The remaining notes are on the crystal's structure and ground state.", "In a crystal of molecules, the gap in r²SCAN+rVV10 was typically 35 to 45% narrower than by G₀W₀ in our tests."], "caution": "Some of these results are doubtful; see the notes after them.", "structure": {"cell": {"a": 6.639, "b": 8.115, "c": 10.872, "alpha": 81.67, "beta": 78.04, "gamma": 74.85}, "sites": [["N", "2i", 0.3116, 0.5967, 0.8124], ["H", "2i", 0.006, 0.5768, 0.5816], ["H", "2i", 0.0773, 0.2149, 0.6038], ["H", "2i", 0.1626, 0.6784, 0.8283], ["H", "2i", 0.1613, 0.9756, 0.3007], ["H", "2i", 0.1865, 0.6493, 0.0999], ["H", "2i", 0.2508, 0.422, 0.7096], ["H", "2i", 0.3079, 0.1541, 0.8839], ["H", "2i", 0.3198, 0.5023, 0.8872], ["H", "2i", 0.3766, 0.7425, 0.0531], ["H", "2i", 0.3938, 0.9735, 0.8333], ["H", "2i", 0.4226, 0.667, 0.8098], ["H", "2i", 0.4283, 0.256, 0.4321], ["H", "2i", 0.5156, 0.4452, 0.6759], ["H", "2i", 0.4831, 0.9571, 0.388], ["Cd", "1a", 0, 0, 0], ["C", "2i", 0.0645, 0.776, 0.4342], ["C", "2i", 0.1116, 0.6587, 0.5371], ["C", "2i", 0.1982, 0.8835, 0.3802], ["C", "2i", 0.2953, 0.6452, 0.5849], ["C", "2i", 0.349, 0.5143, 0.6928], ["C", "2i", 0.379, 0.8733, 0.4297], ["C", "2i", 0.4284, 0.754, 0.5309], ["O", "2i", 0.0882, 0.1746, 0.1242], ["O", "2i", 0.1258, 0.4558, 0.1464], ["O", "2i", 0.2223, 0.7592, 0.0664], ["O", "2i", 0.2655, 0.067, 0.8477], ["O", "2i", 0.3529, 0.295, 0.9763], ["O", "2i", 0.4003, 0.2047, 0.193], ["S", "2i", 0.2409, 0.2839, 0.1114]], "relaxed_in": "r²SCAN+rVV10", "starting_structure": "a measured one from the Crystallography Open Database"}, "values": {"sites": {"N": {"Vzz_1e21_V_per_m2": 2.35, "asymmetry": 0.17, "Vzz_axis": "towards a neighbouring C", "isotope": "14N", "quadrupole_coupling_size_MHz": 1.16, "highest_NQR_line_MHz": 0.92}, "H1": {"Vzz_1e21_V_per_m2": 2.84, "asymmetry": 0.07, "isotope": "2H", "quadrupole_coupling_size_MHz": 0.196, "highest_NQR_line_MHz": 0.151}, "H2": {"Vzz_1e21_V_per_m2": 2.87, "asymmetry": 0.06, "isotope": "2H", "quadrupole_coupling_size_MHz": 0.198, "highest_NQR_line_MHz": 0.152}, "H3": {"Vzz_1e21_V_per_m2": 2.67, "asymmetry": 0.03, "isotope": "2H", "quadrupole_coupling_size_MHz": 0.184, "highest_NQR_line_MHz": 0.139}, "H4": {"Vzz_1e21_V_per_m2": 2.81, "asymmetry": 0.05, "isotope": "2H", "quadrupole_coupling_size_MHz": 0.194, "highest_NQR_line_MHz": 0.148}, "H5": {"Vzz_1e21_V_per_m2": 3.3, "asymmetry": 0.15, "isotope": "2H", "quadrupole_coupling_size_MHz": 0.228, "highest_NQR_line_MHz": 0.179}, "H6": {"Vzz_1e21_V_per_m2": 2.71, "asymmetry": 0.07, "isotope": "2H", "quadrupole_coupling_size_MHz": 0.187, "highest_NQR_line_MHz": 0.144}, "H7": {"Vzz_1e21_V_per_m2": 3.36, "asymmetry": 0.11, "isotope": "2H", "quadrupole_coupling_size_MHz": 0.232, "highest_NQR_line_MHz": 0.181}, "H8": {"Vzz_1e21_V_per_m2": 2.68, "asymmetry": 0.03, "isotope": "2H", "quadrupole_coupling_size_MHz": 0.185, "highest_NQR_line_MHz": 0.14}, "H9": {"Vzz_1e21_V_per_m2": 3.38, "asymmetry": 0.14, "isotope": "2H", "quadrupole_coupling_size_MHz": 0.233, "highest_NQR_line_MHz": 0.183}, "H10": {"Vzz_1e21_V_per_m2": 3.27, "asymmetry": 0.12, "isotope": "2H", "quadrupole_coupling_size_MHz": 0.226, "highest_NQR_line_MHz": 0.176}, "H11": {"Vzz_1e21_V_per_m2": 2.49, "asymmetry": 0.02, "isotope": "2H", "quadrupole_coupling_size_MHz": 0.172, "highest_NQR_line_MHz": 0.13}, "H12": {"Vzz_1e21_V_per_m2": 2.81, "asymmetry": 0.07, "isotope": "2H", "quadrupole_coupling_size_MHz": 0.194, "highest_NQR_line_MHz": 0.149}, "H13": {"Vzz_1e21_V_per_m2": 2.66, "asymmetry": 0.06, "isotope": "2H", "quadrupole_coupling_size_MHz": 0.184, "highest_NQR_line_MHz": 0.141}, "H14": {"Vzz_1e21_V_per_m2": 2.89, "asymmetry": 0.05, "isotope": "2H", "quadrupole_coupling_size_MHz": 0.199, "highest_NQR_line_MHz": 0.152}, "Cd": {"Vzz_1e21_V_per_m2": 7.62, "asymmetry": 0.07}, "C1": {"Vzz_1e21_V_per_m2": 3.06, "asymmetry": 0.16}, "C2": {"Vzz_1e21_V_per_m2": 2.95, "asymmetry": 0.17}, "C3": {"Vzz_1e21_V_per_m2": 3.37, "asymmetry": 0.05}, "C4": {"Vzz_1e21_V_per_m2": 2.31, "asymmetry": 0.66}, "C5": {"Vzz_1e21_V_per_m2": 3.75, "asymmetry": 0.25}, "C6": {"Vzz_1e21_V_per_m2": 3.13, "asymmetry": 0.08}, "C7": {"Vzz_1e21_V_per_m2": 2.8, "asymmetry": 0.21}, "O1": {"Vzz_1e21_V_per_m2": 13.9, "asymmetry": 0.15, "isotope": "17O", "quadrupole_coupling_size_MHz": 8.6, "highest_NQR_line_MHz": 2.57}, "O2": {"Vzz_1e21_V_per_m2": 13.3, "asymmetry": 0.12, "isotope": "17O", "quadrupole_coupling_size_MHz": 8.25, "highest_NQR_line_MHz": 2.47}, "O3": {"Vzz_1e21_V_per_m2": -14.4, "asymmetry": 0.61, "isotope": "17O", "quadrupole_coupling_size_MHz": 8.92, "highest_NQR_line_MHz": 2.52}, "O4": {"Vzz_1e21_V_per_m2": -12.0, "asymmetry": 0.81, "isotope": "17O", "quadrupole_coupling_size_MHz": 7.42, "highest_NQR_line_MHz": 2.03}, "O5": {"Vzz_1e21_V_per_m2": 13.5, "asymmetry": 0.08, "isotope": "17O", "quadrupole_coupling_size_MHz": 8.38, "highest_NQR_line_MHz": 2.51}, "O6": {"Vzz_1e21_V_per_m2": 13.4, "asymmetry": 0.09, "isotope": "17O", "quadrupole_coupling_size_MHz": 8.28, "highest_NQR_line_MHz": 2.48}, "S": {"Vzz_1e21_V_per_m2": 1.51, "asymmetry": 0.94, "isotope": "33S", "quadrupole_coupling_size_MHz": 2.54, "highest_NQR_line_MHz": 1.44}}}, "ground_state": {"method": "r²SCAN+rVV10", "program": "dft", "energy_above_hull_meV_per_atom": 122, "magnetic_order": "none"}, "notes_on_the_results": {"notes": ["By Löwdin's projections, N's p orbital along the axis of Vzz holds 1.27 electrons, and the two across it 1.41 each on average. These counts move charge from anions to cations, so they compare only between sites with like neighbours, and to about 0.03 electron. In our tests an imbalance of under 0.2 electron followed the gradient poorly.", "Where the asymmetry is near 1, Vzz's sign and axis say little."]}, "run_times": {"this_property": ["r²SCAN+rVV10 single point with electric field gradients (59 atoms, 72 k-points): 33 s on 16 vCPUs (Intel Xeon).", "r²SCAN+rVV10 single point (59 atoms, 72 k-points): 58 s on 16 vCPUs (Intel Xeon).", "Together these used 24 vCPU-minutes."]}}